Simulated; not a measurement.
{"formula": "V6O13", "space_group": "C2/m", "property": "a first look at the mean thermal expansion and, from orthorhombic up, each axis's", "method": {"name": "quasi-harmonic phonons in a learned potential, starting from the crystal as relaxed in r²SCAN+U (U = 1 eV on V)", "program": "the learned potential PET-OMat", "settings": {"potential": "PET-OMat"}, "in_general": "The potential, not DFT, relaxes the crystal, whose phonons are calculated with it pulled and pushed. Grüneisen's relation gives the expansion, at the volume of 0 K. A potential's phonons can change erratically with strain. Which axis expands most is often wrong. The potential gives the forces and stresses. Our own scripts relax the crystal and take its compliance and force constants by finite differences, phonopy interpolates those, and the scripts sum over the modes."}, "caution": "Some of these results are doubtful; see the notes after them.", "values": {"mean_linear_thermal_expansion_at_300_K_by_a_learned_potential_in_10⁻⁶/K": null, "mean_linear_thermal_expansion_from_300_to_1000_K_by_a_learned_potential_in_10⁻⁶/K": null, "mean_Grüneisen_parameter_at_300_K_by_a_learned_potential": null, "thermal_pressure_coefficient_at_300_K_by_a_learned_potential_in_MPa/K": null, "Reuss_bulk_modulus_at_300_K_by_a_learned_potential_in_GPa": null, "heat_capacity_at_constant_pressure_at_300_K_by_a_learned_potential_in_J/(K·mol_of_atoms)": null, "thermal_expansion_along_a_at_300_K_by_a_learned_potential_in_10⁻⁶/K": null, "thermal_expansion_along_b_at_300_K_by_a_learned_potential_in_10⁻⁶/K": null, "thermal_expansion_along_c_at_300_K_by_a_learned_potential_in_10⁻⁶/K": null}, "structure": {"cell": {"a": 11.919, "b": 3.662, "c": 10.144, "beta": 100.83}, "sites": [["V", "4i", 0.0868, 0, 0.6385], ["V", "4i", 0.1474, 0, 0.0019], ["V", "4i", 0.2125, 0, 0.364], ["O", "2a", 0, 0, 0], ["O", "4i", 0.0607, 0, 0.4069], ["O", "4i", 0.1135, 0, 0.8033], ["O", "4i", 0.1772, 0, 0.1987], ["O", "4i", 0.2482, 0, 0.591], ["O", "4i", 0.3196, 0, 0.9991], ["O", "4i", 0.3806, 0, 0.3852]], "relaxed_in": "r²SCAN+U (U = 1 eV on V)", "starting_structure": "a measured one from the Crystallography Open Database"}, "notes_on_the_results": {"notes": ["Thermal expansion, quasi-harmonic to first order, in the learned potential PET-OMat, which learned PBE: not settled, since on a structure that the potential relaxed and DFT didn't, the crystal's phonons, averaged over its pulls and pushes, have an imaginary mode of 549i cm⁻¹ at q = (0.57, 0.47, −0.58), which has 83% of its kinetic energy on O. It may be unstable, or turn so under a slight strain, but a potential can also invent such a mode. Here q is in the reciprocal axes of the conventional cell."]}, "run_times": {"this_calculation": ["The learned potential PET-OMat, relaxation (19 atoms): 10 s on 4 vCPUs (Intel Xeon).", "The learned potential PET-OMat, relaxation, and quasi-harmonic phonons in supercells (19-atom unit cell): 67 s on 4 vCPUs (Intel Xeon).", "Together these used 5.1 vCPU-minutes."]}}